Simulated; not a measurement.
{"formula": "Sc5Mg2Hf", "space_group": "I4/mmm", "property": "Bader charges", "method": {"name": "r²SCAN, with Bader's analysis of the density", "program": "our DFT code", "known_error": "In our tests on over 100 crystals, our DFT code's and VASP's mean charges of an element differed by 0.01 e in the median, and by about 0.3 e at most, in perchlorates, where our DFT code's match a calculation with all the electrons."}, "notes": ["Sites are numbered by element in the order of the structure's list, and are given only where an element's atoms differ by 0.05 e or more.", "A Bader charge is not an oxidation state: in a salt it's usually smaller, and in an alloy it also counts how the atoms share the space.", "Our own script averages the atoms' charges, and gives any maximum of the density on a bond between two like atoms of a non-metal or metalloid to those atoms.", "Electrons between the atoms, as in an electride, count as an atom's unless the density has a maximum there.", "The values leave out spin–orbit coupling."], "values": {"mean_charges_e": {"Sc": 0.9, "Mg": -0.62, "Hf": -3.25}, "charges_of_unlike_sites_e": {"Sc1": 0.97, "Sc2": 0.88}, "mean_basin_volumes_Å3": {"Sc": 17.2, "Mg": 27.4, "Hf": 49.4}}, "structure": {"cell": {"a": 4.643, "c": 17.668}, "sites": [["Sc", "2a", 0, 0, 0], ["Sc", "8g", 0, 0.5, 0.1226], ["Mg", "4e", 0, 0, 0.2499], ["Hf", "2b", 0, 0, 0.5]], "relaxed_in": "r²SCAN", "starting_structure": "a calculated one from the Alexandria database"}, "ground_state": {"method": "r²SCAN", "program": "our DFT code", "energy_above_hull_meV_per_atom": 22, "magnetic_order": "none"}, "run_times": {"this_property": ["Our DFT code, r²SCAN single point with Bader charges (8 atoms, 512 k-points): 40 s on 4 vCPUs (AMD EPYC)."]}}